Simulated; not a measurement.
{"formula": "InNbF6", "space_group": "Fm-3m", "property": "elastic stiffness", "method": {"name": "r²SCAN, from the stresses under strains of about 1% with the atoms relaxed, at 0 K", "program": "dft", "known_error": "In our tests of r²SCAN on semiconductors and insulators without moments, the bulk modulus was typically 6% from the measured one (167 crystals), and the shear modulus 4%, mostly too high (57)."}, "notes": ["The constants are the independent ones, in Voigt's notation.", "The remaining notes are on the crystal's structure and ground state.", "The gap of a halide in r²SCAN is typically 25 to 35% too narrow, by our tests."], "caution": "Some of these results are doubtful; see the notes after them.", "values": {"bulk_modulus_GPa": null, "shear_modulus_GPa": null, "young_modulus_GPa": null, "poisson_ratio": null, "elastically_stable": null, "elastic_constants_GPa": {"C11": 29.5, "C12": 6.3, "C44": 0.2}, "density_g_per_cm3": 2.61}, "structure": {"cell": {"a": 9.357}, "sites": [["In", "4a", 0, 0, 0], ["Nb", "4b", 0.5, 0.5, 0.5], ["F", "24e", 0.2963, 0, 0]], "relaxed_in": "r²SCAN", "starting_structure": "a calculated one from the Alexandria database"}, "ground_state": {"method": "r²SCAN", "program": "dft", "energy_above_hull_meV_per_atom": 32, "magnetic_order": "none"}, "notes_on_the_results": {"notes": ["Hill's mean would give a bulk modulus of 14.0 GPa and a shear modulus of 2.5 GPa. Those may be far off, and don't count as results, since the strain ε₆ costs too little to tell whether the crystal is mechanically stable.", "The remaining notes are on the crystal's structure and ground state.", "The crystal lies 32 meV per atom above another structure of this formula, one from our own calculations in space group P2/c."]}, "run_times": {"this_property": ["r²SCAN relaxation in a fixed cell for the elastic constants, 3 runs (8 atoms, 5×5×5 k-mesh): from 7 s (1 step) to 15 s (3 steps) on 4 vCPUs (AMD EPYC), summing to 37 s."]}}